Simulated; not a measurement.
{"formula": "KF", "space_group": "Fm-3m", "property": "relaxed structure and ground state", "method": {"name": "PBEsol", "program": "VASP 6.6.1", "in_general": "The crystal is relaxed with density functional theory in VASP, a plane-wave PAW code, using PBEsol, a GGA functional, with spin. DFT starts from a learned potential's guess (PET-MAD or PET-OMat) where that lies near the starting structure, and from the starting structure too where the guess goes far. A few collinear magnetic orders are tried wherever a moment survives, and the relaxation keeps the starting symmetry unless such an order lowers it. All this is at 0 K, for perfectly ordered crystals, without zero-point energy, spin–orbit coupling, a Hubbard U or long-range dispersion forces. VASP gives the energies, forces and stresses, and our own optimiser moves the atoms and the cell, with the stress corrected for the finite cutoff."}, "structure": {"cell": {"a": 5.304}, "sites": [["K", "4a", 0, 0, 0], ["F", "4b", 0.5, 0.5, 0.5]], "relaxed_in": "PBEsol", "starting_structure": "a measured one from the Crystallography Open Database", "before_relaxation": {"space_group": "Fm-3m", "cell": {"a": 5.347}, "sites": [["K", "4a", 0, 0, 0], ["F", "4b", 0.5, 0.5, 0.5]]}}, "values": {"volume_Å3_per_atom": 18.65, "density_g_per_cm3": 2.59, "formation_energy_eV_per_atom": -2.721, "band_gap_eV": 6.15, "least_direct_gap_eV": 6.15, "magnetic_order": "none"}, "measured": ["Measured at an unlisted temperature: a = 5.347 Å (Wyckoff, Crystal Structures, volume 1, 1963; COD 9008652). The relaxed volume is 2.4% smaller."], "notes_on_the_results": {"notes": ["Relaxed KF: space group Fm-3m, 2 atoms in the primitive cell, 18.65 Å³ per atom, 2.59 g/cm³", "Neighbours: K has 6 F at 2.65 Å [KF₆ octahedron]. F has 6 K at 2.65 Å. The shortest K–K distance is 3.75 Å.", "Formation energy: −2.721 eV per atom, from bcc K (space group Im-3m) and F₂ molecules.", "Magnetism: no moments survive from a start with parallel spins.", "Band gap (PBEsol): 6.15 eV, direct, at Γ."]}, "run_times": {"this_calculation": ["VASP, PBEsol single point, 2 runs (2 atoms): 5 s (5×5×5 k-mesh, spin-polarised, light settings) and 6 s (8×8×8 k-mesh) on 16 vCPUs (AMD EPYC).", "The learned potential PET-OMat, finite-difference Hessian to precondition DFT's relaxation (2 atoms): 10 s on 4 vCPUs (AMD EPYC).", "VASP, PBEsol relaxation (2 atoms, 5×5×5 k-mesh, 3 steps): 8 s on 16 vCPUs (AMD EPYC).", "VASP, PBEsol single point with band energies (2 atoms, 6×6×6 k-mesh, bands at 70 k-points): 7 s on 16 vCPUs (AMD EPYC).", "Together these used 7.6 vCPU-minutes."]}}